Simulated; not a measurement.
{"formula": "CuAlCOCl4", "space_group": "P-1", "property": "spin–orbit splittings at the band edges", "method": {"name": "r²SCAN with spin–orbit coupling", "program": "dft", "known_error": "In our tests on 11 semiconductors with no atom heavier than tellurium, r²SCAN's split-off energies were typically 5% under the measured ones (in Carrier and Wei, arXiv:cond-mat/0403409), while its gaps are usually too narrow, and its spin splittings have had only one test against measurement (Sakano et al., arXiv:1205.3005)."}, "notes": ["The bands, and so the gap, were made self-consistent with spin–orbit coupling, with no atom moved.", "The crystal has an inversion, which with time reversal keeps every level twofold, so no band's spins are split.", "Coordinates of k are in the reciprocal axes of the conventional cell.", "The remaining notes are on the crystal's structure and ground state.", "r²SCAN binds monovalent Cu in halides too weakly against divalent Cu and the metal, by 0.3 to 0.5 eV for each Cu atom in our tests against measurement. So it makes the real CuCl, CuBr and CuI unstable, and halides with less Cu too stable.", "r²SCAN+rVV10 puts Cu's and Ag's filled d levels too high, so such a compound's gap is typically 1 to 2 eV too narrow, and can close."], "caution": "The crystal's structure or ground state is in some doubt; see the notes after the results.", "structure": {"cell": {"a": 6.889, "b": 6.664, "c": 8.443, "alpha": 69.93, "beta": 84.7, "gamma": 86.1}, "sites": [["Cu", "2i", 0.2421, 0.0266, 0.2256], ["Al", "2i", 0.2497, 0.214, 0.7612], ["C", "2i", 0.2639, 0.294, 0.2265], ["O", "2i", 0.2859, 0.4562, 0.2359], ["Cl", "2i", 0.0195, 0.1814, 0.6139], ["Cl", "2i", 0.211, 0.4964, 0.8212], ["Cl", "2i", 0.2569, 0.9266, 0.9846], ["Cl", "2i", 0.4824, 0.7912, 0.3926]], "relaxed_in": "r²SCAN+rVV10", "starting_structure": "a calculated one from the Materials Cloud three-dimensional crystals database, as copied in the data set Massive Atomic Diversity"}, "values": {"r²SCAN_gap_without_the_coupling_eV": 4.04, "r²SCAN_gap_with_the_coupling_eV": 4.03, "valence_top_at": "near k = (−0.42, 0.08, 0.08)", "conduction_bottom_at": "near k = (0.15, 0.17, −0.23)", "valence_spin_splitting_meV": 0, "valence_spin_splitting_coefficient_α_eV_Å": 0, "conduction_spin_splitting_meV": 0, "conduction_spin_splitting_coefficient_α_eV_Å": 0}, "ground_state": {"method": "r²SCAN+rVV10", "program": "dft", "energy_above_hull_meV_per_atom": 134, "magnetic_order": "none"}, "notes_on_the_results": {"notes": ["Without the coupling, neither edge is a threefold level that lies clear of the other bands, so no split-off energy is given.", "The remaining notes are on the crystal's structure and ground state.", "The crystal's relaxation moved far from the starting structure."]}, "run_times": {"this_property": ["r²SCAN single point (16 atoms, 32 k-points): 16 s on 4 vCPUs (AMD EPYC).", "r²SCAN single point (16 atoms, 120 k-points): 11 s on 16 vCPUs (AMD EPYC).", "r²SCAN single point with band energies, 2 runs (16 atoms, 32 k-points): 11 s (bands at 106 k-points) and 11 s (bands at 53 k-points) on 16 vCPUs (AMD EPYC).", "r²SCAN single point with band energies (16 atoms, 32 k-points, bands at 15 k-points): 16 s on 4 vCPUs (AMD EPYC).", "r²SCAN+SOC single point with band energies (16 atoms, 32 k-points, with a search for the band edges over many further k-points): 20 s on 16 vCPUs (AMD EPYC).", "Together these used 16 vCPU-minutes."]}}